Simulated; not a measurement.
{"formula": "VCrRh", "space_group": "P4/nmm", "property": "plasma frequency and Fermi velocity", "method": {"name": "r²SCAN", "program": "The DFT code and BoltzTraP2 26.3.1", "known_error": "In our tests on 28 metals, its plasma frequencies missed the measured ones by 13% in the median and were mostly too high, most of all in the magnets Fe and FeSn, at 1.7 and 2.6 times the measured."}, "notes": ["BoltzTraP2 interpolated the bands from 364 irreducible k-points. The sums over the Fermi surface are at 300 K, without spin–orbit coupling. The plasma frequency is Drude's, unscreened. All electrons are taken to have one mean free path λ, which isn't calculated. Correlations that make electrons heavier are left out.", "These are the figures of the magnetic order that is given, and can change much with that order.", "The remaining notes are on the crystal's structure and ground state.", "r²SCAN puts the magnetic metals Cr, Fe and Co too low in energy beside many of their compounds, so one that has been made can seem unstable, most of all where that element is among its competing phases.", "r²SCAN can give a metal moments that are too large, or that the real one lacks, and can choose the wrong order."], "structure": {"origin_choice": 2, "cell": {"a": 2.937, "c": 9.267}, "sites": [["V", "2c", 0.25, 0.25, 0.242], ["Cr", "2c", 0.25, 0.25, 0.923], ["Rh", "2c", 0.25, 0.25, 0.6092]], "relaxed_in": "r²SCAN", "starting_structure": "a calculated one from the Alexandria database"}, "values": {"plasma_frequency_eV": 3.59, "rms_fermi_velocity_1e5_m_per_s": 3.25, "resistivity_times_mean_free_path_1e-16_ohm_m2": 14.4, "lowest_plasma_frequency_eV": 1.37, "highest_plasma_frequency_eV": 4.28, "resistivity_times_mean_free_path_along_best_axis_1e-16_ohm_m2": 10.0, "resistivity_times_mean_free_path_along_worst_axis_1e-16_ohm_m2": 105}, "ground_state": {"method": "r²SCAN", "program": "dft", "energy_above_hull_meV_per_atom": 100, "magnetic_order": "antiferromagnetic"}, "notes_on_the_results": {"notes": ["The plasma frequency is 4.28 eV in the ab plane and 1.37 along c, with a root mean square of 3.59. On their own k-mesh, these sums have 0.62 states per eV and atom at the Fermi level.", "The resistivity times λ is 10.0 × 10⁻¹⁶ Ω m² in the ab plane and 105 along c, with a harmonic mean of 14.4."]}, "run_times": {"this_property": ["r²SCAN single point with band energies, 5 runs (12 atoms, 576 k-points, spin-polarised): from 18 s (bands at 63 k-points) to 43 s (bands at 320 k-points) on 16 vCPUs (AMD EPYC), summing to 2.8 min.", "BoltzTraP2, band interpolation and Boltzmann transport, 3 runs (12 atoms, 28 bands): from 7 s (63 irreducible k-points) to 12 s (364 irreducible k-points) on 4 vCPUs (AMD EPYC), summing to 28 s.", "Together these used 46 vCPU-minutes."]}}